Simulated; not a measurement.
{"formula": "CuCoF4", "space_group": "Cmmm", "property": "surface energy and band edges", "of": {"face": "(1 1 0)", "termination": "half a plane of Cu, with F at 0.92 Å beneath it as cut"}, "method": {"name": "r²SCAN+U (U = 2.3 eV on Co) on a slab, with HSE06 for the band edges that are marked so", "program": "dft", "known_error": "Magnets with a gap are untested, and on ten faces of other crystals ionisation energies were on average 0.8 eV too low in r²SCAN and 0.4 eV off in HSE06, and up to 1.7 and 1.1 too low. No slab in those tests had a U."}, "notes": ["The slab was started in the crystal's magnetic order, and no other was tried at the face.", "The moments are sizes, for each element's outermost atoms, however deep those lie. Each is within a sphere whose radius is about 0.4 of its atom's shortest bond, so a change in that bond at the face changes the value by that alone.", "The cut leaves half of one plane on each side, and a face that ends in a whole plane can have very different values.", "The cut breaks 20.2 Cu–F (1.89 to 2.09 Å) bonds per nm², for the two new faces together.", "The slab is bare and stoichiometric. A learned potential (PET-OMat) chose its cut and starting positions, from which r²SCAN+U relaxed it, with its middle held. A reconstruction may have been missed.", "The remaining notes are on the crystal's structure and ground state.", "r²SCAN+U can choose the wrong magnetic order, or give one to a crystal that really has none."], "caution": "Some of these results are doubtful; see the notes after them.", "structure": {"cell": {"a": 6.597, "b": 6.375, "c": 3.243}, "sites": [["Cu", "2a", 0, 0, 0], ["Co", "2c", 0.5, 0, 0.5], ["F", "4h", 0.2002, 0, 0.5], ["F", "4i", 0, 0.2969, 0]], "relaxed_in": "r²SCAN+U (U = 2.3 eV on Co)", "starting_structure": "a calculated one from the Open Quantum Materials Database", "slab": {"atoms": 60, "thickness_A": 22.9, "surface_cell": {"a": 5.62, "b": 5.62, "gamma": 70.5}}}, "values": {"surface_energy_J_per_m2": null, "ionisation_energy_eV": 6.46, "electron_affinity_eV": 5.95, "ionisation_energy_hse06_eV": 7.59, "electron_affinity_hse06_eV": 4.56, "gap_at_face_eV": 0.5, "tensile_surface_stress_averaged_over_directions_N_per_m": 0.0, "outer_atoms_move_out_from_slab_middle_A": {"Cu": -0.88}, "moment_within_spheres_of_topmost_atoms_μB": {"Cu": 0.73, "Co": 2.62}, "their_moment_within_spheres_in_the_crystal_μB": {"Cu": 0.77, "Co": 2.6}}, "ground_state": {"method": "r²SCAN+U", "program": "dft", "energy_above_hull_meV_per_atom": 19, "magnetic_order": "ferrimagnetic"}, "notes_on_the_results": {"notes": ["Relaxed in a learned potential, the crystal would itself distort in this face's cell. That may have lowered the surface energy by up to 0.08 J/m², so it isn't given as a value. The slab's free planes may have distorted too, so its other values are less sure.", "Relaxing forms new Cu–F bonds of 1.99 Å in place of severed ones.", "It moves Cu atoms by up to 1.1 Å, so the values are of a face that has rearranged, and may no longer end as it was cut.", "The surface energy isn't converged with thickness, or else the two slabs' spins or orbitals are in different states: a thinner slab gives 0.65 J/m².", "In HSE06 the crystal and the slab may have their open shells in different states, so its band edges are less sure.", "In the slab's middle, the orbitals that have a U started from the crystal's own filling. Near its faces they went on from a thinner slab's, which had started from that too. The free atoms were slightly shaken. Some or all of the outer Co ions ended in another filling than the crystal's. The outer ions' other fillings weren't searched, and one may lie lower.", "Another cut of this face, which the learned potential puts about as low or lower, wasn't calculated to the end or failed a check.", "The remaining notes are on the crystal's structure and ground state.", "The crystal has moments on Cu, which has no U, and in our tests on such compounds the gap in r²SCAN+U was typically a third of HSE06's."]}, "run_times": {"this_property": ["The learned potential PET-OMat, first guess at the structure, which DFT may not use (6 atoms): 6 s on 4 vCPUs (AMD EPYC).", "The learned potential PET-OMat, screening and relaxations of candidate slabs, 3 runs (at most 96 atoms): from 25 s (1 face) to 4.1 min (13 faces) on 16 vCPUs, summing to 5.2 min.", "r²SCAN+U relaxation in a fixed cell, 12 runs (spin-polarised): from 15 s (6 atoms, 504 k-points, 6 steps) to 3.7 min (30 atoms, 35 k-points, cell with vacuum, 7 steps) on 16 vCPUs, summing to 19 min.", "r²SCAN+U single point, 3 runs (6 atoms, spin-polarised): from 26 s (495 k-points) to 39 s (455 k-points) on 4 vCPUs (Intel Xeon), summing to 92 s.", "r²SCAN+U single point, 13 runs (spin-polarised): from 7 s (24 atoms, 12 k-points, cell with vacuum) to 4.5 min (30 atoms, 63 k-points, cell with vacuum) on 16 vCPUs, summing to 19 min.", "r²SCAN+U single point with band energies, 3 runs (spin-polarised, cell with vacuum): from 56 s (30 atoms, 63 k-points, bands at 53 k-points) to 6.3 min (60 atoms, 25 k-points, bands at 38 k-points) on 16 vCPUs, summing to 12 min.", "r²SCAN+U single point with band energies, 2 runs (6 atoms, bands at 1 k-point, spin-polarised): 11 s (128 k-points) and 14 s (250 k-points) on 4 vCPUs (Intel Xeon).", "HSE06 single point (6 atoms, 128 k-points, spin-polarised): 13 s on 16 vCPUs (AMD EPYC).", "HSE06 single point, 3 runs (spin-polarised, cell with vacuum): from 17 min (18 atoms, 20 k-points) to 48 min (36 atoms, 9 k-points) on 16 vCPUs (Intel Xeon), summing to 89 min.", "HSE06 single point, with its SCF unconverged (36 atoms, 9 k-points, spin-polarised, cell with vacuum): 10 min on 16 vCPUs (Intel Xeon).", "Together these used 41 vCPU-hours.", "These runs were for 4 cuts of its faces together."]}}